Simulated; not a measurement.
{"formula": "LiPb2B5O10", "space_group": "P2_1/m", "property": "infrared spectrum", "method": {"name": "r²SCAN, from the harmonic vibrations at Γ and the Born charges", "program": "dft", "known_error": "In our tests of r²SCAN on 200 measured infrared and Raman lines of 41 crystals, half of the frequencies were within 1.6% and nine in ten within 7%, soft ones worst, but no intensity was compared with a measurement."}, "notes": ["By symmetry, the optical modes are 29Ag + 25Bg, seen in Raman spectra alone; and 24Au + 27Bu, seen in infrared spectra alone.", "Only a few kinds of bond are examined in naming a mode's motion, so it may also stretch others.", "The lines are at their harmonic, transverse frequencies. Stability away from Γ wasn't calculated. Intensities are areas, averaged over directions and for a mole of the formula as it's written. A relative one has the largest as 100, and is null where symmetry forbids the line. Brackets give the direction of the field that is absorbed. Only the main shares of the kinetic energy are given.", "The values leave out spin–orbit coupling.", "The remaining notes are on the crystal's structure and ground state.", "The gap in r²SCAN is typically 20 to 30% too narrow, by our tests.", "With spin–orbit coupling a gap in r²SCAN is usually too narrow, so it needn't be nearer the real one than the gap without."], "caution": "Some of these results are doubtful; see the notes after them.", "structure": {"cell": {"a": 4.415, "b": 14.066, "c": 6.897, "beta": 107.79}, "sites": [["Li", "2e", 0.0681, 0.25, 0.0225], ["Pb", "4f", 0.392, 0.5814, 0.6898], ["B", "2e", 0.3385, 0.25, 0.4897], ["B", "4f", 0.031, 0.5763, 0.1842], ["B", "4f", 0.4672, 0.1615, 0.8173], ["O", "2e", 0.3063, 0.25, 0.2906], ["O", "2e", 0.4005, 0.25, 0.9002], ["O", "4f", 0.1752, 0.5085, 0.3213], ["O", "4f", 0.1869, 0.6415, 0.1025], ["O", "4f", 0.3015, 0.0805, 0.8805], ["O", "4f", 0.3666, 0.1644, 0.593]], "relaxed_in": "r²SCAN", "starting_structure": "a calculated one from the Materials Cloud three-dimensional crystals database, as copied in the data set Massive Atomic Diversity"}, "values": {"infrared_active_lines": 51, "strongest_line_cm-1": 1285, "its_intensity_km_per_mol": 2435, "total_intensity_km_per_mol": 15955, "highest_polar_longitudinal_frequency_cm-1": 1465, "lines": [{"frequency_cm-1": 28, "symmetry": "Au (∥ b)", "relative_intensity": 0, "raman_active": false, "kinetic_energy": "Pb 94%"}, {"frequency_cm-1": 34, "symmetry": "Bg", "relative_intensity": null, "raman_active": true, "kinetic_energy": "Pb 61%, O 33%"}, {"frequency_cm-1": 44, "symmetry": "Au (∥ b)", "relative_intensity": 3, "raman_active": false, "kinetic_energy": "Pb 89%"}, {"frequency_cm-1": 48, "symmetry": "Bu (⊥ b)", "relative_intensity": 6, "raman_active": false, "kinetic_energy": "Pb 56%, O 34%"}, {"frequency_cm-1": 51, "symmetry": "Ag", "relative_intensity": null, "raman_active": true, "kinetic_energy": "Pb 94%"}, {"frequency_cm-1": 52, "symmetry": "Bg", "relative_intensity": null, "raman_active": true, "kinetic_energy": "Pb 97%"}, {"frequency_cm-1": 60, "symmetry": "Au (∥ b)", "relative_intensity": 7, "raman_active": false, "kinetic_energy": "O 65%, Pb 21%"}, {"frequency_cm-1": 61, "symmetry": "Ag", "relative_intensity": null, "raman_active": true, "kinetic_energy": "Pb 96%"}, {"frequency_cm-1": 76, "symmetry": "Ag", "relative_intensity": null, "raman_active": true, "kinetic_energy": "Pb 48%, O 37%"}, {"frequency_cm-1": 78, "symmetry": "Bg", "relative_intensity": null, "raman_active": true, "kinetic_energy": "Pb 83%"}, {"frequency_cm-1": 85, "symmetry": "Ag", "relative_intensity": null, "raman_active": true, "kinetic_energy": "O 54%, Pb 26%, B 16%"}, {"frequency_cm-1": 87, "symmetry": "Bg", "relative_intensity": null, "raman_active": true, "kinetic_energy": "Pb 48%, O 44%"}, {"frequency_cm-1": 90, "symmetry": "Bu (⊥ b)", "relative_intensity": 6, "raman_active": false, "kinetic_energy": "Pb 62%, O 29%"}, {"frequency_cm-1": 100, "symmetry": "Bu (⊥ b)", "relative_intensity": 8, "raman_active": false, "kinetic_energy": "O 49%, Pb 34%, B 16%"}, {"frequency_cm-1": 102, "symmetry": "Au (∥ b)", "relative_intensity": 3, "raman_active": false, "kinetic_energy": "O 74%"}, {"frequency_cm-1": 103, "symmetry": "Ag", "relative_intensity": null, "raman_active": true, "kinetic_energy": "O 58%, Pb 22%, B 18%"}, {"frequency_cm-1": 135, "symmetry": "Bg", "relative_intensity": null, "raman_active": true, "kinetic_energy": "O 81%, B 17%"}, {"frequency_cm-1": 141, "symmetry": "Au (∥ b)", "relative_intensity": 0, "raman_active": false, "kinetic_energy": "O 80%"}, {"frequency_cm-1": 141, "symmetry": "Bu (⊥ b)", "relative_intensity": 1, "raman_active": false, "kinetic_energy": "O 80%"}, {"frequency_cm-1": 142, "symmetry": "Ag", "relative_intensity": null, "raman_active": true, "kinetic_energy": "O 82%"}, {"frequency_cm-1": 152, "symmetry": "Bg", "relative_intensity": null, "raman_active": true, "kinetic_energy": "O 76%, B 18%"}, {"frequency_cm-1": 175, "symmetry": "Bg", "relative_intensity": null, "raman_active": true, "kinetic_energy": "O 89%"}, {"frequency_cm-1": 177, "symmetry": "Au (∥ b)", "relative_intensity": 0, "raman_active": false, "kinetic_energy": "O 81%"}, {"frequency_cm-1": 179, "symmetry": "Ag", "relative_intensity": null, "raman_active": true, "kinetic_energy": "O 96%"}, {"frequency_cm-1": 186, "symmetry": "Bu (⊥ b)", "relative_intensity": 3, "raman_active": false, "kinetic_energy": "O 96%"}, {"frequency_cm-1": 204, "symmetry": "Ag", "relative_intensity": null, "raman_active": true, "kinetic_energy": "O 85%"}, {"frequency_cm-1": 227, "symmetry": "Bu (⊥ b)", "relative_intensity": 3, "raman_active": false, "kinetic_energy": "O 86%"}, {"frequency_cm-1": 236, "symmetry": "Bg", "relative_intensity": null, "raman_active": true, "kinetic_energy": "O 80%"}, {"frequency_cm-1": 267, "symmetry": "Ag", "relative_intensity": null, "raman_active": true, "kinetic_energy": "O 81%, B 16%"}, {"frequency_cm-1": 271, "symmetry": "Au (∥ b)", "relative_intensity": 0, "raman_active": false, "kinetic_energy": "O 84%"}, {"frequency_cm-1": 279, "symmetry": "Bu (⊥ b)", "relative_intensity": 2, "raman_active": false, "kinetic_energy": "O 80%, B 15%"}, {"frequency_cm-1": 291, "symmetry": "Au (∥ b)", "relative_intensity": 6, "raman_active": false, "kinetic_energy": "O 92%"}, {"frequency_cm-1": 296, "symmetry": "Bg", "relative_intensity": null, "raman_active": true, "kinetic_energy": "O 92%"}, {"frequency_cm-1": 316, "symmetry": "Ag", "relative_intensity": null, "raman_active": true, "kinetic_energy": "O 95%"}, {"frequency_cm-1": 331, "symmetry": "Bu (⊥ b)", "relative_intensity": 8, "raman_active": false, "kinetic_energy": "O 92%"}, {"frequency_cm-1": 333, "symmetry": "Au (∥ b)", "relative_intensity": 3, "raman_active": false, "kinetic_energy": "O 87%"}, {"frequency_cm-1": 340, "symmetry": "Bg", "relative_intensity": null, "raman_active": true, "kinetic_energy": "O 86%"}, {"frequency_cm-1": 377, "symmetry": "Ag", "relative_intensity": null, "raman_active": true, "kinetic_energy": "O 51%, Li 42%"}, {"frequency_cm-1": 381, "symmetry": "Bu (⊥ b)", "relative_intensity": 7, "raman_active": false, "kinetic_energy": "O 48%, Li 46%"}, {"frequency_cm-1": 381, "symmetry": "Au (∥ b)", "relative_intensity": 1, "raman_active": false, "kinetic_energy": "O 90%"}, {"frequency_cm-1": 383, "symmetry": "Bg", "relative_intensity": null, "raman_active": true, "kinetic_energy": "O 91%"}, {"frequency_cm-1": 412, "symmetry": "Bu (⊥ b)", "relative_intensity": 0, "raman_active": false, "kinetic_energy": "O 85%"}, {"frequency_cm-1": 418, "symmetry": "Ag", "relative_intensity": null, "raman_active": true, "kinetic_energy": "O 85%"}, {"frequency_cm-1": 433, "symmetry": "Ag", "relative_intensity": null, "raman_active": true, "kinetic_energy": "O 48%, Li 40%"}, {"frequency_cm-1": 436, "symmetry": "Bu (⊥ b)", "relative_intensity": 3, "raman_active": false, "kinetic_energy": "O 50%, Li 36%"}, {"frequency_cm-1": 452, "symmetry": "Au (∥ b)", "relative_intensity": 6, "raman_active": false, "kinetic_energy": "Li 69%, O 29%"}, {"frequency_cm-1": 461, "symmetry": "Bg", "relative_intensity": null, "raman_active": true, "kinetic_energy": "Li 63%, O 33%"}, {"frequency_cm-1": 473, "symmetry": "Bu (⊥ b)", "relative_intensity": 2, "raman_active": false, "kinetic_energy": "O 82%"}, {"frequency_cm-1": 474, "symmetry": "Ag", "relative_intensity": null, "raman_active": true, "kinetic_energy": "O 80%"}, {"frequency_cm-1": 477, "symmetry": "Bg", "relative_intensity": null, "raman_active": true, "kinetic_energy": "O 78%"}, {"frequency_cm-1": 480, "symmetry": "Au (∥ b)", "relative_intensity": 1, "raman_active": false, "kinetic_energy": "O 80%"}, {"frequency_cm-1": 518, "symmetry": "Bu (⊥ b)", "relative_intensity": 3, "raman_active": false, "kinetic_energy": "O 57%, Li 35%"}, {"frequency_cm-1": 518, "symmetry": "Ag", "relative_intensity": null, "raman_active": true, "kinetic_energy": "O 56%, Li 36%"}, {"frequency_cm-1": 580, "symmetry": "Au (∥ b)", "relative_intensity": 0, "raman_active": false, "kinetic_energy": "O 62%, B 37%"}, {"frequency_cm-1": 580, "symmetry": "Bg", "relative_intensity": null, "raman_active": true, "kinetic_energy": "O 62%, B 37%"}, {"frequency_cm-1": 592, "symmetry": "Ag", "relative_intensity": null, "raman_active": true, "kinetic_energy": "Li 48%, O 39%"}, {"frequency_cm-1": 592, "symmetry": "Bu (⊥ b)", "relative_intensity": 6, "raman_active": false, "kinetic_energy": "Li 50%, O 37%"}, {"frequency_cm-1": 611, "symmetry": "Bg", "relative_intensity": null, "raman_active": true, "kinetic_energy": "O 71%, B 21%"}, {"frequency_cm-1": 618, "symmetry": "Au (∥ b)", "relative_intensity": 0, "raman_active": false, "kinetic_energy": "O 71%, B 23%"}, {"frequency_cm-1": 643, "symmetry": "Ag", "relative_intensity": null, "raman_active": true, "kinetic_energy": "O 75%, B 23%"}, {"frequency_cm-1": 645, "symmetry": "Bu (⊥ b)", "relative_intensity": 11, "raman_active": false, "kinetic_energy": "O 75%, B 23%"}, {"frequency_cm-1": 676, "symmetry": "Au (∥ b)", "relative_intensity": 4, "raman_active": false, "kinetic_energy": "B 65%, O 34%"}, {"frequency_cm-1": 691, "symmetry": "Bg", "relative_intensity": null, "raman_active": true, "kinetic_energy": "B 62%, O 37%"}, {"frequency_cm-1": 701, "symmetry": "Ag", "relative_intensity": null, "raman_active": true, "kinetic_energy": "B 51%, O 47%"}, {"frequency_cm-1": 702, "symmetry": "Bu (⊥ b)", "relative_intensity": 5, "raman_active": false, "kinetic_energy": "B 56%, O 42%"}, {"frequency_cm-1": 712, "symmetry": "Bu (⊥ b)", "relative_intensity": 0, "raman_active": false, "kinetic_energy": "O 67%, B 32%"}, {"frequency_cm-1": 713, "symmetry": "Ag", "relative_intensity": null, "raman_active": true, "kinetic_energy": "O 62%, B 37%"}, {"frequency_cm-1": 725, "symmetry": "Bu (⊥ b)", "relative_intensity": 0, "raman_active": false, "kinetic_energy": "B 66%, O 33%"}, {"frequency_cm-1": 733, "symmetry": "Au (∥ b)", "relative_intensity": 2, "raman_active": false, "kinetic_energy": "O 81%, B 18%"}, {"frequency_cm-1": 736, "symmetry": "Ag", "relative_intensity": null, "raman_active": true, "kinetic_energy": "B 55%, O 44%"}, {"frequency_cm-1": 736, "symmetry": "Bg", "relative_intensity": null, "raman_active": true, "kinetic_energy": "O 80%, B 19%"}, {"frequency_cm-1": 761, "symmetry": "Bu (⊥ b)", "relative_intensity": 1, "raman_active": false, "kinetic_energy": "O 90%"}, {"frequency_cm-1": 763, "symmetry": "Ag", "relative_intensity": null, "raman_active": true, "kinetic_energy": "O 76%, B 23%"}, {"frequency_cm-1": 775, "symmetry": "Au (∥ b)", "relative_intensity": 25, "raman_active": false, "kinetic_energy": "O 61%, B 39%"}, {"frequency_cm-1": 801, "symmetry": "Bg", "relative_intensity": null, "raman_active": true, "kinetic_energy": "O 66%, B 34%"}, {"frequency_cm-1": 875, "symmetry": "Bg", "relative_intensity": null, "raman_active": true, "kinetic_energy": "B 71%, O 28%", "motion": "stretches B–O"}, {"frequency_cm-1": 876, "symmetry": "Au (∥ b)", "relative_intensity": 4, "raman_active": false, "kinetic_energy": "B 70%, O 30%", "motion": "stretches B–O"}, {"frequency_cm-1": 889, "symmetry": "Ag", "relative_intensity": null, "raman_active": true, "kinetic_energy": "B 53%, O 46%", "motion": "stretches B–O"}, {"frequency_cm-1": 891, "symmetry": "Bu (⊥ b)", "relative_intensity": 49, "raman_active": false, "kinetic_energy": "B 53%, O 46%", "motion": "stretches B–O"}, {"frequency_cm-1": 910, "symmetry": "Ag", "relative_intensity": null, "raman_active": true, "kinetic_energy": "B 66%, O 34%", "motion": "stretches B–O"}, {"frequency_cm-1": 913, "symmetry": "Bu (⊥ b)", "relative_intensity": 73, "raman_active": false, "kinetic_energy": "B 63%, O 36%", "motion": "stretches B–O"}, {"frequency_cm-1": 936, "symmetry": "Bg", "relative_intensity": null, "raman_active": true, "kinetic_energy": "B 59%, O 41%", "motion": "stretches B–O"}, {"frequency_cm-1": 939, "symmetry": "Au (∥ b)", "relative_intensity": 3, "raman_active": false, "kinetic_energy": "B 58%, O 42%", "motion": "stretches B–O"}, {"frequency_cm-1": 990, "symmetry": "Bu (⊥ b)", "relative_intensity": 6, "raman_active": false, "kinetic_energy": "O 85%, B 15%", "motion": "stretches B–O"}, {"frequency_cm-1": 992, "symmetry": "Ag", "relative_intensity": null, "raman_active": true, "kinetic_energy": "O 84%, B 16%", "motion": "stretches B–O"}, {"frequency_cm-1": 1014, "symmetry": "Au (∥ b)", "relative_intensity": 0, "raman_active": false, "kinetic_energy": "O 92%", "motion": "stretches B–O"}, {"frequency_cm-1": 1017, "symmetry": "Bg", "relative_intensity": null, "raman_active": true, "kinetic_energy": "O 90%", "motion": "stretches B–O"}, {"frequency_cm-1": 1039, "symmetry": "Au (∥ b)", "relative_intensity": 68, "raman_active": false, "kinetic_energy": "B 53%, O 46%", "motion": "stretches B–O"}, {"frequency_cm-1": 1057, "symmetry": "Ag", "relative_intensity": null, "raman_active": true, "kinetic_energy": "O 66%, B 33%", "motion": "stretches B–O"}, {"frequency_cm-1": 1066, "symmetry": "Bu (⊥ b)", "relative_intensity": 36, "raman_active": false, "kinetic_energy": "O 64%, B 35%", "motion": "stretches B–O"}, {"frequency_cm-1": 1078, "symmetry": "Bg", "relative_intensity": null, "raman_active": true, "kinetic_energy": "B 58%, O 41%", "motion": "stretches B–O"}, {"frequency_cm-1": 1122, "symmetry": "Bu (⊥ b)", "relative_intensity": 7, "raman_active": false, "kinetic_energy": "B 73%, O 27%", "motion": "stretches B–O"}, {"frequency_cm-1": 1123, "symmetry": "Ag", "relative_intensity": null, "raman_active": true, "kinetic_energy": "B 73%, O 27%", "motion": "stretches B–O"}, {"frequency_cm-1": 1224, "symmetry": "Au (∥ b)", "relative_intensity": 0, "raman_active": false, "kinetic_energy": "B 77%, O 23%", "motion": "stretches B–O"}, {"frequency_cm-1": 1229, "symmetry": "Bg", "relative_intensity": null, "raman_active": true, "kinetic_energy": "B 76%, O 24%", "motion": "stretches B–O"}, {"frequency_cm-1": 1232, "symmetry": "Bu (⊥ b)", "relative_intensity": 90, "raman_active": false, "kinetic_energy": "B 76%, O 24%", "motion": "stretches B–O"}, {"frequency_cm-1": 1237, "symmetry": "Ag", "relative_intensity": null, "raman_active": true, "kinetic_energy": "B 75%, O 25%", "motion": "stretches B–O"}, {"frequency_cm-1": 1285, "symmetry": "Au (∥ b)", "relative_intensity": 100, "raman_active": false, "kinetic_energy": "B 72%, O 28%", "motion": "stretches B–O"}, {"frequency_cm-1": 1343, "symmetry": "Bg", "relative_intensity": null, "raman_active": true, "kinetic_energy": "B 68%, O 32%", "motion": "stretches B–O"}, {"frequency_cm-1": 1361, "symmetry": "Bg", "relative_intensity": null, "raman_active": true, "kinetic_energy": "B 72%, O 28%", "motion": "stretches B–O"}, {"frequency_cm-1": 1363, "symmetry": "Au (∥ b)", "relative_intensity": 10, "raman_active": false, "kinetic_energy": "B 71%, O 29%", "motion": "stretches B–O"}, {"frequency_cm-1": 1371, "symmetry": "Ag", "relative_intensity": null, "raman_active": true, "kinetic_energy": "B 72%, O 28%", "motion": "stretches B–O"}, {"frequency_cm-1": 1402, "symmetry": "Bu (⊥ b)", "relative_intensity": 30, "raman_active": false, "kinetic_energy": "B 72%, O 28%", "motion": "stretches B–O"}, {"frequency_cm-1": 1420, "symmetry": "Ag", "relative_intensity": null, "raman_active": true, "kinetic_energy": "B 72%, O 28%", "motion": "stretches B–O"}, {"frequency_cm-1": 1421, "symmetry": "Bu (⊥ b)", "relative_intensity": 38, "raman_active": false, "kinetic_energy": "B 72%, O 28%", "motion": "stretches B–O"}]}, "ground_state": {"method": "r²SCAN", "program": "dft", "energy_above_hull_meV_per_atom": 0, "magnetic_order": "none"}, "notes_on_the_results": {"notes": ["The second strongest line, at 1232 cm⁻¹, is 90% as strong as the strongest, so a small error could make them change places.", "The Born charges, as means over directions and each element's atoms, are 1.11 for Li, 3.14 for Pb, 2.26 for B and −1.87 for O. A line's dipole needn't follow from the mean Born charges, since their principal values run from 0.45 to 3.08 for B and from −2.79 to −0.94 for O."]}, "run_times": {"this_property": ["r²SCAN DFPT Γ-point phonons, permittivity and Born charges with their ground state (36 atoms, 24 k-points, further k-points of its own for the field's response): 69 s on 16 vCPUs (AMD EPYC)."]}}